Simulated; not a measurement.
{"property": "capture of carriers at a defect's level", "host": "wurtzite AlN", "formula": "AlN", "space_group": "P6_3mc", "defect": "Y on a site of Al next to Zr on a site of Al", "symbol": "Y_Al–Zr_Al", "level": "(0/-1)", "method": "Every value is calculated by DFT, and not measured, in our plane-wave PAW DFT code. Each is under its method's name: the screened hybrid HSE06; DD-r²SCAN, which is r²SCAN with a share of 1/ε∞ = 0.236 of unscreened exact exchange; the middle-range hybrid HISS; or plain r²SCAN, whose gap is too narrow. The cell has 160 sites, on r²SCAN's lattice, with one mean-value k-point and smooth cutoffs centred on 480 eV (HSE06 and HISS) and 510 eV (DD-r²SCAN and r²SCAN). Each charge's start came from a search of many sites, shapes and spins in r²SCAN and HSE06, on an earlier build. HSE06 relaxed those starts. To find two states that a downhill path joins, one charge's structure is then given the other charge and relaxed. Each method relaxed both states at those spins, and followed each along the line through the minima, with closed shells kept unpolarised. Lower electronic states were searched for at both minima's structures, and not at the other points. The points take a looser SCF tolerance than the default, which moved a test's energy by under 0.2 meV. Where the carrier leaves its orbital on the defect, the difference of the two curves is extended as a straight line. Levels have Kumagai and Oba's correction (Phys. Rev. B 89, 195205), and count from that method's own band edges. The ions beyond the cell are added, as a second vibration that a point charge displaces, to the relaxation energies, Huang–Rhys factors, light, barriers and cross-sections. Cross-sections follow Alkauskas, Yan and Van de Walle (Phys. Rev. B 90, 075202), on each method's anharmonic curves. All take HSE06's electron–phonon coupling with the bands within 26 meV of the edge, uncorrected for the cell's charge, and a point charge's Sommerfeld factor at HSE06's harmonic mean mass. That analysis is by our own code. There is no spin–orbit coupling, dispersion term, vibrational entropy or narrowing of the gap by vibrations.", "lab_check": {"result": "This kind missed most of the marks that were set before it was compared with measurements. Only its levels passed. The figures are HSE06's, mostly for Si, Ge and GaN, and no gate oxide or silicon nitride was checked.", "levels": "Passed in HSE06 and DD-r²SCAN, and missed in the other two. 55 of 57 were found, and missed by 0.13 eV on average (10% of the gap), and by up to 0.67. DD-r²SCAN's missed by 0.13, HISS's by 0.18 and r²SCAN's by 0.28. Differences within a host missed by 0.14 eV, which is 90% of their mean size, though those over 0.2 eV had the right sign in 93% of pairs. The only three in oxides (Ga₂O₃ and ZnO) were all about 0.4 eV too shallow (34 to 71% of their depth). HSE06's gaps of GaN and AlN are 8% too narrow, and the other hybrids' 5 to 16% too wide. Oxides' gaps may be further off.", "relaxation_energies": "Missed. 20 were too large by 0.17 eV on average (53% of the measured mean), as an offset and not a factor, and the other hybrids' were larger still. In GaN about 0.07 eV of that comes from how the measured ones are defined. Changes within a host were good to 28%, and those over 0.1 eV had the right sign in 96% of pairs. Ten phonon energies were 37% too low, largely as they leave out the ions beyond the cell.", "light": "Missed. All 16 energies were too low, by 0.45 eV on average (17%; DD-r²SCAN's missed by 12% and HISS's by 11%) and by up to 1.3 in ZnO, though changes over 0.2 eV within a host all had the right sign. Ten widths in GaN were within 11% on average, but their order was unreliable.", "cross_sections": "Missed badly. 30 of 44 got a value. The 16 that release under three times their relaxation energy were off by a median factor of 10, and by up to 10⁵. The other 14 were off by a median factor of about 6,000, and by up to 10¹⁰ or more, nearly all too low, as were all 7 at attractive centres.", "barriers": "Missed. The cross-sections' own had a value for only 11, which missed by 0.02 eV on average, or as much as their size. Of the 16 classical barriers on the curves, 8 were under 0.1 eV, and the rest were 0.12 to 2.3 eV. So a high barrier or a small cross-section here doesn't show that the real capture is slow."}, "known_error": "A random sample, of 69 levels of 25 defects, was repeated in HSE06 in a cell about twice as large, at one k-point. In gaps over 2 eV the levels moved by 0.3% of the gap on average, the relaxation energies by 1.5% of their mean and the barriers by 5% of theirs. In narrower gaps those were 1.3%, 7% and 27%, the last mostly in a few cases. Cross-sections typically moved under twofold, but at worst by over 10⁵ (in Ge). By the later, fuller set of those repeats, about one in nine distances between the minima, and one in seven Huang–Rhys factors, moved by 10% or more. Searching 26 crossings in all coordinates changed their barriers by about 20% of their mean, and lowered 5 by over 0.1 eV. In a small cell, VASP's HSE06 repeated 172 sums of the two relaxation energies to 0.3% of their mean in the wider gaps, and to 0.5% in the narrower. In one more it ended in another electronic state, and was 55% higher. A barrier that rests on an extended curve is rough. Searching 61 defects again, with three times the random moves, found a lower state at 7 of their 183 stable charges (4%).", "definitions": "Q is the mass-weighted distance along the straight line from the higher charge's minimum (x = 0) to the lower's (x = 1). A charge's relaxation energy is its energy at the other's structure above its own minimum. Its phonon energy is from the cell's curvature along Q about that minimum, and its Huang–Rhys factor counts the phonons in its relaxation. A barrier on the curves is the least classical energy at which the two states meet, with the carrier at its band's edge. Tunnelling or a crossing off the line can make a real activation energy far lower, and a repulsive centre's field adds to it. Marcus's is (released − λ)²/4λ, for the mean relaxation energy λ, where the two are within twofold. A capture is inverted if it releases more than the final charge's relaxation energy. Light's energies are vertical ones, between the level and that band's edge. They're given where they lie in the gap and both charges keep the carrier on the defect, and don't show that it glows. A width is at half height, for a Gaussian. It takes one vibration along the line for all those in the cell, and so is narrower than they would give wherever soft and stiff ones both take part. A cross-section is for direct capture by many phonons alone, into one final structure, and is the coefficient over √(3kT/m), with the density-of-states mass. It leaves out capture through excited or hydrogen-like states, other vibrations, Auger capture and light, so a real one can be far larger. The carrier is taken to be in its band, though many oxides trap holes by themselves. A host's atom between the sites, with an empty site beside it, has sometimes just swung aside by about 1 Å, with its bonds whole. A small v is a vacancy.", "notes_with_values_in_HSE06_unless_they_name_another_method": ["Some of these results are doubtful; see the notes after them."], "band_gap_eV": {"HSE06": 5.59, "DD-r²SCAN": 6.65, "HISS": 6.62, "r²SCAN": 4.91}, "level_above_valence_band_eV": {"HSE06": 4.85, "DD-r²SCAN": 5.36, "HISS": 5.41, "r²SCAN": 4.24}, "distance_between_the_minima_u½Å": {"HSE06": 1.99, "DD-r²SCAN": 2.02, "HISS": 2.01, "r²SCAN": 1.97}, "longest_move_of_an_atom_Å": {"HSE06": 0.18, "DD-r²SCAN": 0.19, "HISS": 0.19, "r²SCAN": 0.18}, "part_of_each_relaxation_energy_from_ions_beyond_the_cell_eV": 0.2, "states": [{"charge": 0, "net_spin_μB": 1, "structure_in_HSE06": "One Zr lies on a 4-fold site of Al, with 5 N at 2.05 to 2.91 Å. One Y lies on a 4-fold site of Al, with 5 N at 2.15 to 2.90 Å. Those two atoms are 3.07 Å apart.", "relaxation_energy_eV": {"HSE06": 0.76, "DD-r²SCAN": 0.82, "HISS": 0.83, "r²SCAN": 0.75}, "phonon_energy_meV": {"HSE06": 34, "DD-r²SCAN": 35, "HISS": 35, "r²SCAN": 34}, "Huang_Rhys_factor": {"HSE06": 18.0, "DD-r²SCAN": 20.0, "HISS": 20.0, "r²SCAN": 18.0}}, {"charge": -1, "net_spin_μB": 2, "structure_in_HSE06": "One Zr lies 0.34 Å from a 4-fold site of Al, with 5 N at 2.10 to 2.79 Å. One Y lies on a 4-fold site of Al, with 5 N at 2.18 to 2.87 Å. Those two atoms are 2.89 Å apart.", "relaxation_energy_eV": {"HSE06": 0.75, "DD-r²SCAN": 0.81, "HISS": 0.82, "r²SCAN": 0.74}, "phonon_energy_meV": {"HSE06": 35, "DD-r²SCAN": 37, "HISS": 37, "r²SCAN": 36}, "Huang_Rhys_factor": {"HSE06": 17.0, "DD-r²SCAN": 18.0, "HISS": 18.0, "r²SCAN": 17.0}}], "electron_capture": {"reaction": "Y_Al–Zr_Al(0) + e⁻ → Y_Al–Zr_Al(-1)", "centre": "neutral", "energy_released_eV": {"HSE06": 0.74, "DD-r²SCAN": 1.29, "HISS": 1.21, "r²SCAN": 0.66}, "barrier_on_the_curves_eV": {"HSE06": 0.0, "DD-r²SCAN": 0.08, "HISS": 0.05, "r²SCAN": 0.0}, "Marcus's_barrier_eV": {"HSE06": 0.0, "DD-r²SCAN": 0.07, "HISS": 0.05, "r²SCAN": 0.0}, "emitted_light_eV": {"DD-r²SCAN": 0.48, "HISS": 0.39}, "absorbed_light_that_frees_the_carrier_eV": {"HSE06": 1.5, "DD-r²SCAN": 2.11, "HISS": 2.04, "r²SCAN": 1.42}, "doubts_on_the_cross_section": "The coupling along the line is very weak, as it is where symmetry forbids it, so other vibrations, or a band just past the edge, may carry the capture.", "direct_multiphonon_cross_section_at_300_K_cm²": {"HSE06": 3.9e-17, "DD-r²SCAN": 7.7e-18, "HISS": 1.3e-17, "r²SCAN": 3.4e-17}, "its_range_among_the_hybrids_in_decades": 0.7, "in_HSE06": {"coupling_eV_per_u½Å": 0.0027, "coupling_taken_at": "Y_Al–Zr_Al(-1)", "Sommerfeld_factor_at_300_K": 1.0, "coefficient_at_300_K_cm³_per_s": 8.2e-10, "cross_section_cm²": {"150 K": 6e-17, "450 K": 2.8e-17}, "its_activation_energy_near_300_K_eV": -0.02}}, "hole_capture": {"reaction": "Y_Al–Zr_Al(-1) + h⁺ → Y_Al–Zr_Al(0)", "centre": "attractive", "energy_released_eV": {"HSE06": 4.85, "DD-r²SCAN": 5.36, "HISS": 5.41, "r²SCAN": 4.24}, "barrier_rests_on_an_extended_curve_in": "HSE06, DD-r²SCAN, HISS and r²SCAN", "barrier_on_the_curves_eV": {"HSE06": "over 2.5", "DD-r²SCAN": "over 2.5", "HISS": "over 2.5", "r²SCAN": "over 2.5"}, "Marcus's_barrier_eV": {"HSE06": "over 2.5", "DD-r²SCAN": "over 2.5", "HISS": "over 2.5", "r²SCAN": "over 2.5"}, "emitted_light_eV": {"HSE06": 4.09, "DD-r²SCAN": 4.54, "HISS": 4.58, "r²SCAN": 3.49}, "its_width_at_0_K_eV": {"HSE06": 0.48, "DD-r²SCAN": 0.5, "HISS": 0.5, "r²SCAN": 0.48}, "absorbed_light_that_frees_the_carrier_eV": {"DD-r²SCAN": 6.17, "HISS": 6.23}, "doubts_on_the_cross_section": "In HSE06 the capture releases over three times its relaxation energy, where one vibration gives far too little, and other routes usually take over. An attractive centre often captures much faster through its hydrogen-like states.", "direct_multiphonon_cross_section_at_300_K_cm²": {"HSE06": "under 1e-24", "DD-r²SCAN": "under 1e-24", "HISS": "under 1e-24", "r²SCAN": "under 1e-24"}, "in_HSE06": {"coupling_eV_per_u½Å": 0.0009, "coupling_taken_at": "Y_Al–Zr_Al(0)", "Sommerfeld_factor_at_300_K": 16.0}}, "agreement_between_methods": {"the_level_lies": {"in the gap's upper half": "HSE06, DD-r²SCAN, HISS and r²SCAN"}, "the_lower_barrier_on_the_curves_is": {"the electron's": "HSE06, DD-r²SCAN, HISS and r²SCAN"}, "the_electron's_capture_is": {"not inverted": "HSE06 and r²SCAN", "inverted": "DD-r²SCAN and HISS"}, "the_hole's_capture_is": {"inverted": "HSE06, DD-r²SCAN, HISS and r²SCAN"}, "range_of_λ_among_the_hybrids_as_percent_of_its_mean": 9}, "atoms_in_HSE06": {"orbital_that_takes_the_carrier": "By Löwdin's projections at x = 0.5 and one k-point, which can make like atoms differ, it has 54% on Zr1 (mostly d) and 13% on Y1 (mostly d), and 2% on the half of the atoms that is furthest from the defect.", "bonds_and_near_distances_that_change_most_Å_from_0_to_-1": ["Zr1–Y1 3.07 → 2.89", "N7–Zr1 2.913 → 2.789", "N6–Zr1 2.178 → 2.289", "N2–Zr1 2.051 → 2.118", "N1–Zr1 2.046 → 2.110", "N2–Al2 1.874 → 1.832", "Al1–N1 1.874 → 1.833"], "columns": "atom | place at x = 0, in Å from the defect's middle | move to x = 1, in Å | moments at x = 0 and 1, in μB | Bader charges likewise", "nearest_atoms": ["Zr1 | -0.84 -0.49 1.19 | 0.10 0.05 -0.15 | 0.50 0.89 | 2.01 1.69", "Y1 | 0.84 0.49 -1.19 | -0.01 -0.01 -0.01 | 0.14 0.35 | 1.90 1.78", "N1 | -2.50 0.60 0.70 | -0.05 0.00 0.02 | 0.01 0.05 | -2.31 -2.37", "N2 | -0.73 -2.48 0.70 | -0.03 -0.05 0.02 | 0.01 0.05 | -2.31 -2.38", "N3 | 0.98 0.57 1.02 | 0.09 0.05 0.01 | 0.06 0.06 | -2.22 -2.25", "N4 | 2.60 -0.58 -1.80 | 0.02 -0.01 0.00 | 0.00 0.01 | -2.35 -2.37", "N5 | 0.81 2.56 -1.80 | 0.00 0.02 0.00 | 0.00 0.01 | -2.36 -2.38", "N6 | -0.74 -0.43 3.36 | 0.01 0.00 -0.03 | 0.03 0.03 | -2.34 -2.38", "N7 | -1.00 -0.59 -1.72 | -0.03 -0.02 -0.01 | 0.02 0.04 | -2.38 -2.42", "Al1 | -3.92 -0.41 1.38 | 0.00 -0.01 0.01 | 0.01 0.02 | 2.48 2.48", "Al2 | -2.32 -3.20 1.37 | -0.01 0.00 0.01 | 0.01 0.02 | 2.48 2.48"]}, "curves_in_HSE06": {"columns": "x | Q in u½Å | the cell's energy in eV above its own minimum, of Y_Al–Zr_Al(0) | of Y_Al–Zr_Al(-1). Brackets mark a point that the curve leaves out, as one charge's electrons are changing their state there or before it, and a dash one that wasn't obtained.", "points": ["-2.39 | -4.77 | 2.532 | –", "-1.69 | -3.36 | 1.371 | –", "-1.08 | -2.14 | 0.586 | (1.820)", "-0.51 | -1.01 | 0.134 | 1.157", "0.00 | 0.00 | 0.000 | 0.546", "0.25 | 0.50 | 0.034 | 0.316", "0.50 | 1.00 | 0.138 | 0.144", "0.75 | 1.49 | 0.314 | 0.037", "1.00 | 1.99 | 0.563 | 0.000", "1.49 | 2.97 | (1.263) | 0.149", "1.98 | 3.95 | – | 0.609", "2.48 | 4.93 | – | 1.406", "2.99 | 5.95 | – | 2.604"]}, "host_crystal": {"primitive_cell_Å": ["3.1071 0.0000 0.0000", "-1.5536 2.6908 0.0000", "0.0000 0.0000 4.9789"], "supercell_matrix": [[-4, 0, 0], [1, -2, 2], [2, 5, 0]], "nearest_image_Å": 12.4, "means_over_directions_in_r²SCAN": {"optical_permittivity": 4.24, "static_permittivity": 8.23, "mean_longitudinal_optical_phonon_meV": 113}, "masses_of_one_band_and_valley_in_HSE06": {"electron": {"density_of_states": 0.3, "harmonic_mean": 0.3}, "hole": {"density_of_states": 1.6, "harmonic_mean": 0.64}}}, "notes_on_the_results": {"notes_with_values_in_HSE06_unless_they_name_another_method": ["This Y_Al–Zr_Al(0) lies 0.08 eV above the lowest that was found at that charge, and so is metastable. The level between the two charges' lowest states is at 4.94 eV from the valence band's edge."]}, "run_times": ["HSE06 relaxation and search for lower electronic states in our DFT code, 4 runs (160 atoms): 21 to 35 s each on one H100.", "HSE06 in our DFT code: both charges' relaxations, the points of both curves, and the searches for lower electronic states (160 atoms): 146 s on one H100.", "HSE06 relaxation of the perfect supercell, and band edges in the primitive cell, in our DFT code (160 atoms): 16 s on one H200.", "HSE06 electron–phonon couplings with the band edges in our DFT code (160 atoms): 110 s on one H100.", "DD-r²SCAN in our DFT code: both charges' relaxations, the points of both curves, and the searches for lower electronic states (160 atoms): 294 s on one H100.", "DD-r²SCAN relaxation of the perfect supercell, and band edges in the primitive cell, in our DFT code (160 atoms): 17 s on one H200.", "HISS in our DFT code: both charges' relaxations, the points of both curves, and the searches for lower electronic states (160 atoms): 216 s on one H100.", "HISS relaxation of the perfect supercell, and band edges in the primitive cell, in our DFT code (160 atoms): 34 s on one H200.", "r²SCAN in our DFT code: both charges' relaxations, the points of both curves, and the searches for lower electronic states (160 atoms): 573 s on 32 vCPUs (Intel Xeon 6975P-C).", "r²SCAN relaxation of the perfect supercell, and band edges in the primitive cell, in our DFT code (160 atoms): 12 s on one H200."]}